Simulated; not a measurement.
{"formula": "Pd5TlSb", "space_group": "P4/mmm", "property": "relaxed structure and formation energy", "method": {"name": "r²SCAN", "program": "dft", "known_error": "On alloys and other crystals with few anions or none in our tests, it missed measured formation enthalpies by 0.05 eV per atom and volumes by 1.5% on average. Its competing phases and elements may have used any of our builds. Put on one zero, their energies agreed within 0.13 meV per atom in nine of ten, but about one magnetic run in fifty ended in another state."}, "notes": ["A learned potential took the relaxation's first steps, and DFT finished it. No distortion of lower symmetry was looked for, except any that an order of spins or orbitals brings, so the crystal may be unstable against one.", "The values with spin–orbit coupling rest on a further run, with no atom moved. All the others leave it out.", "The hull is built from a list of measured and predicted phases of these elements, in the same method. Most of those were relaxed by a learned potential and then loosely by DFT, which in a few left the potential's cell as it was.", "In our tests the cohesive energies of 22 transition metals missed by 0.4 eV per atom on average, and a compound carries its elements' errors in proportion.", "Without spin–orbit coupling, which lowers free atoms of Tl, Pb, Bi and Po, the cohesive energy is too high.", "The states at the Fermi level are averaged over about 0.1 eV.", "A label such as Pd1 counts that element's sites, in the structure's order.", "The formation energy is relative to fcc Pd (ferromagnetic in r²SCAN, unlike the real metal; the moments lower that metal by about 10 meV per Pd atom), hcp Tl and rhombohedral Sb.", "Our list of phases has no other structure of this formula, so none was compared."], "values": {"formation_energy_eV_per_atom": -0.366, "energy_above_hull_meV_per_atom": 0, "cohesive_energy_eV_per_atom": 3.96, "band_gap_eV": 0.0, "states_at_fermi_level_per_eV_per_atom": 0.17, "unenhanced_sommerfeld_coefficient_mJ_per_K2_per_mol_of_atoms": 0.41, "density_g_per_cm3": 11.55, "volume_Å3_per_atom": 17.63, "magnetic_order": "none", "formation_energy_with_spin_orbit_eV_per_atom": -0.363, "band_gap_with_spin_orbit_eV": 0.0, "states_at_fermi_level_with_spin_orbit_per_eV_per_atom": 0.17, "dimensions_of_bonding": 3, "is_polar": false, "nearest_neighbours_Å": {"Pd–Sb": 2.64, "Pd–Pd": 2.87, "Pd–Tl": 2.87}, "neighbours": {"Pd1": "8 Pd at 2.87 Å and 4 Tl at 2.90 Å [cuboctahedron]", "Pd2": "2 Sb at 2.64 Å, 7 Pd (2 at 2.87, 4 at 2.90 and 1 at 3.32 Å) and 2 Tl at 2.87 Å", "Tl": "12 Pd (8 at 2.87 and 4 at 2.90 Å) [cuboctahedron]", "Sb": "8 Pd at 2.64 Å [cube]"}, "lowest_mixture_of_other_formulas": [{"formula": "Pd20Sb7", "space_group": "R-3", "share_of_atoms": 0.551, "formation_energy_eV_per_atom": -0.439, "structure_is_from": "the Materials Project"}, {"formula": "Pd3Tl", "space_group": "I4/mmm", "share_of_atoms": 0.245, "formation_energy_eV_per_atom": -0.248, "structure_is_from": "the Materials Project"}, {"formula": "Pd3Tl2", "space_group": "P6_3/mmc", "share_of_atoms": 0.204, "formation_energy_eV_per_atom": -0.272, "structure_is_by_analogy": true}], "energy_above_that_mixture_meV_per_atom": -8}, "structure": {"cell": {"a": 4.097, "c": 7.354}, "sites": [["Pd", "1a", 0, 0, 0], ["Pd", "4i", 0, 0.5, 0.274], ["Tl", "1c", 0.5, 0.5, 0], ["Sb", "1b", 0, 0, 0.5]], "relaxed_in": "r²SCAN", "before_relaxation": {"source": "a calculated one from the Open Quantum Materials Database", "space_group": "P4/mmm", "cell": {"a": 4.131, "c": 7.365}, "sites": [["Pd", "1a", 0, 0, 0], ["Pd", "4i", 0, 0.5, 0.2755], ["Tl", "1c", 0.5, 0.5, 0], ["Sb", "1b", 0, 0, 0.5]]}}, "notes_on_the_results": {"notes": ["The relaxed crystal is itself among the listed phases, one built by analogy with a form of Pd₅TlAs.", "No lower state came from starting with parallel spins.", "Its electrons could fill whole bands, but these overlap the next by at least 1.59 eV."]}, "run_times": {"relaxation_and_ground_state": ["The learned potential PET-MAD, first guess at the structure, which DFT may not use (7 atoms): 15 s on 4 vCPUs (AMD EPYC).", "r²SCAN single point, 5 runs (7 atoms): from 7 s (294 k-points, light settings) to 15 s (294 k-points, spin-polarised, light settings) on 4 vCPUs (Intel Xeon), summing to 58 s.", "r²SCAN relaxation (7 atoms, 294 k-points, 6 steps): 16 s on 4 vCPUs (Intel Xeon).", "r²SCAN relaxation (7 atoms, 720 k-points, 4 steps): 7 s on 16 vCPUs (Intel Xeon).", "r²SCAN single point with band energies (7 atoms, 384 k-points, bands at 186 k-points): 27 s on 4 vCPUs (Intel Xeon).", "r²SCAN single point with density of states (7 atoms, 144 k-points, 1,152-point k-mesh for the density of states): 17 s on 4 vCPUs (Intel Xeon).", "r²SCAN+SOC single point with density of states (7 atoms, 144 k-points, 1,152-point k-mesh for the density of states): 23 s on 16 vCPUs (Intel Xeon).", "Together these used 17 vCPU-minutes."]}}